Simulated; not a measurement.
{"formula": "Hf3Ru", "space_group": "Immm", "property": "plasma frequency and Fermi velocity", "method": {"name": "r²SCAN", "program": "The DFT code and BoltzTraP2 26.3.1", "known_error": "In our tests on 28 metals, its plasma frequencies missed the measured ones by 13% in the median and were mostly too high, most of all in the magnets Fe and FeSn, at 1.7 and 2.6 times the measured."}, "notes": ["BoltzTraP2 interpolated the bands from 408 irreducible k-points. The sums over the Fermi surface are at 300 K, without spin–orbit coupling. The plasma frequency is Drude's, unscreened. All electrons are taken to have one mean free path λ, which isn't calculated. Correlations that make electrons heavier are left out."], "values": {"plasma_frequency_eV": 3.89, "rms_fermi_velocity_1e5_m_per_s": 3.64, "resistivity_times_mean_free_path_1e-16_ohm_m2": 13.4, "lowest_plasma_frequency_eV": 3.53, "highest_plasma_frequency_eV": 4.37, "resistivity_times_mean_free_path_along_best_axis_1e-16_ohm_m2": 10.3, "resistivity_times_mean_free_path_along_worst_axis_1e-16_ohm_m2": 17.3}, "structure": {"cell": {"a": 3.292, "b": 4.83, "c": 9.783}, "sites": [["Hf", "2a", 0, 0, 0], ["Hf", "4j", 0.5, 0, 0.2792], ["Ru", "2c", 0.5, 0.5, 0]], "relaxed_in": "r²SCAN", "starting_structure": "a calculated one from the Alexandria database"}, "ground_state": {"method": "r²SCAN", "program": "dft", "energy_above_hull_meV_per_atom": 61, "magnetic_order": "none"}, "notes_on_the_results": {"notes": ["The plasma frequency is 4.37 eV along a, 3.71 along c and 3.53 along b, with a root mean square of 3.89. On their own k-mesh, these sums have 0.85 states per eV and atom at the Fermi level.", "The resistivity times λ is 10.3 × 10⁻¹⁶ Ω m² along a, 14.6 along c and 17.3 along b, with a harmonic mean of 13.4."]}, "run_times": {"this_property": ["r²SCAN single point with band energies, 3 runs (4 atoms, 540 k-points): from 11 s (bands at 408 k-points) to 21 s (bands at 320 k-points) on 4 vCPUs (AMD EPYC), summing to 46 s.", "BoltzTraP2, band interpolation and Boltzmann transport, 2 runs (4 atoms, 4 bands): 4 s (159 irreducible k-points) and 6 s (408 irreducible k-points) on 4 vCPUs (AMD EPYC).", "Together these used 3.7 vCPU-minutes."]}}